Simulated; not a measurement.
{"formula": "MgSe", "space_group": "P6_3/m", "property": "lattice thermal conductivity", "of": {"temperature_K": 600}, "method": {"name": "the phonons' Boltzmann equation with three-phonon, four-phonon and isotope scattering, and wave-like tunnelling between branches, on forces from r²SCAN+rVV10", "program": "The DFT code, phono3py 4.13 and FourPhonon 1.3, with our own scripts for the force constants", "known_error": "In our tests near 300 K, some in PBEsol, crystals that were too anharmonic for this method or had imaginary modes came out at 0.3 to 4 times the measured value."}, "notes": ["Wavevectors q are in the reciprocal axes of the conventional cell.", "The remaining notes are on the crystal's structure and ground state.", "The gap in r²SCAN+rVV10 is typically 20 to 30% too narrow, by our tests."], "caution": "Some of these results are doubtful; see the notes after them.", "structure": {"cell": {"a": 10.06, "c": 4.294}, "sites": [["Mg", "6h", 0.0701, 0.417, 0.25], ["Se", "6h", 0.0892, 0.6856, 0.25]], "relaxed_in": "r²SCAN+rVV10", "starting_structure": "a calculated one from the Alexandria database"}, "values": {"conductivity_W_per_m_K": null}, "ground_state": {"method": "r²SCAN+rVV10", "program": "dft", "energy_above_hull_meV_per_atom": 120, "magnetic_order": "none"}, "notes_on_the_results": {"notes": ["The conductivity isn't settled, since in displacements as large as thermal motion's at 600 K the cubic forces are 31.5% of the harmonic ones, and we trust force constants of the lattice at rest only up to 30%. Its phonons' widths are on average 3.3% of their frequencies. The fitted force constants give no imaginary phonon.", "The solution itself came to 1.87 W/(m K), as a mean over directions. That and the figures below may be far off, and count as no values. In our tests, crystals that were too anharmonic mostly came out at 0.4 to 0.9 times their measured conductivities, but CuI at 4 times. The force constants were fitted to the forces in 90 randomly displaced supercells, with Born charges found by perturbation theory with r²SCAN.", "By direction, the solution came to 1.30 W/(m K) in the plane of a and b, and 3.00 along c.", "The heat capacity is 1.29 MJ/(m³ K). In displacements as large as classical thermal motion's, the cubic forces are 32% of the harmonic ones. The strongest bonds set that figure, which says little of a loosely held atom. Over all the modes, most of which carry little heat, the phonons' widths are on average 3.3% of their frequencies, and would be 2.1% without four-phonon scattering. Four-phonon collisions make 25% of the scattering of those that carry the heat.", "Half of the heat is carried by phonons below 36 cm⁻¹, and nine tenths below 117, in a spectrum that reaches 356 and whose widest gap runs from 185 to 209. Half is carried by free paths of over 18 nm, in modes that hold 1.5% of the heat capacity. Half is carried by phonons that are faster than 1.8 km/s, and half by those that live longer than 9.7 ps. These medians follow whichever modes still carry the heat, so more scattering can raise them. Those figures are of the mean over directions. In the worst one, half of the heat is carried by modes that hold 0.25% of the heat capacity, and the carriers' velocities have a median component that way of 1.3 km/s, and their lifetimes a median of 23 ps. In the best, those are 2.5%, 1.5 km/s and 6.4 ps.", "By frequency, in steps of 20 cm⁻¹ from zero, the shares of the heat are 20, 33, 17, 8, 5, 6, 3 and 2%, with 5% above 160. By branch, counted from the lowest at each wavevector, the first 6 carry 21, 24, 14, 6, 5 and 5%, and the other 30 together 25%.", "These are the 8 modes with the largest shares of the heat on this mesh of 735 wavevectors, each with its number of equivalent wavevectors, its frequency, speed and lifetime, and their joint share: branch 2 at q = (1/7, 0, 1/15), ×12, 15 cm⁻¹, 2.0 km/s, 74 ps, 4.8%; branch 3 at q = (1/7, 0, 0), ×6, 23 cm⁻¹, 4.1 km/s, 28 ps, 4.2%; branch 2 at q = (1/7, 0, 0), ×6, 11 cm⁻¹, 2.0 km/s, 110 ps, 4.0%; branch 1 at q = (1/7, 0, 0), ×6, 10 cm⁻¹, 1.8 km/s, 120 ps, 3.6%; branch 3 at q = (1/7, 0, 1/15), ×12, 33 cm⁻¹, 4.2 km/s, 12 ps, 3.5%; branch 1 at q = (1/7, 0, 1/15), ×12, 14 cm⁻¹, 1.9 km/s, 54 ps, 3.3%; branch 3 at q = (0, 0, 1/15), ×2, 25 cm⁻¹, 4.7 km/s, 28 ps, 2.0%; branch 2 at q = (1/7, 1/7, 1/15), ×12, 22 cm⁻¹, 2.1 km/s, 32 ps, 1.8%. The modes nearest Γ also stand for the longer waves that the mesh misses, so their shares, and those of the lowest frequencies, depend on the mesh. The four-phonon rates are sampled at random, so the lifetime and share of a mode that is scattered mostly that way can be far off.", "It would be 35% higher without four-phonon scattering, 1% higher with one isotope of each element, and 1% lower by relaxation times, which treat every collision as resisting the flow. Tunnelling between modes gives 8% of it, or 0.15 W/(m K), which is left out of the shares of the heat above. Our own correction for the longest sound waves, which phono3py's mesh samples poorly, gives 11% of the conductivity. In grains of 100 nm, whose walls scatter every phonon, it is 1.40 W/(m K), or 75% as much. That includes 0.15 W/(m K) of tunnelling, which was calculated again with the walls' scattering added to the modes' widths. Of the heat in those grains, tunnelling aside, half is carried below 48 cm⁻¹ and nine tenths below 133, and the lowest three branches carry 47%. With tunnelling, the conductivity within such a grain is 0.88 W/(m K) along a, 0.88 along b and 2.43 along c. Tunnelling isn't calculated again for the mean values without four-phonon scattering and with one isotope of each element, but is held at 0.15 W/(m K).", "By the fitted force constants, the lowest optical mode at Γ is 45 cm⁻¹, moving the atoms mostly perpendicular to c, with 79% of its kinetic energy on Se and 21% on Mg; and the lowest mode of the waves that double the cell, at M, is 23 cm⁻¹, moving the atoms mostly perpendicular to c, with 78% of its kinetic energy on Se and 22% on Mg. Under 40 cm⁻¹ the fit can be off by tens of cm⁻¹, and can hide a weak instability. A mode can be low because its atoms are heavy, so these shares needn't show which atom is held most loosely.", "A separate calculation of its harmonic spectrum, by frozen waves, found no imaginary mode at its own wavevectors.", "The remaining notes are on the crystal's structure and ground state.", "The crystal lies 120 meV per atom above another structure of this formula, a measured one (COD 9008673) in space group Fm-3m."]}, "run_times": {"this_property": ["Drawing of randomly displaced supercells: 1 s on 4 vCPUs (Intel Xeon).", "r²SCAN+rVV10 single point, 92 runs: from 5 s (48 atoms, 4 k-points) to 51 s (60 atoms, 2×2×2 k-mesh) on 16 vCPUs, summing to 23 min.", "r²SCAN+rVV10 single point, 2 runs (36 atoms, 4 k-points): 26 s each on 4 vCPUs (Intel Xeon).", "r²SCAN DFPT permittivity and Born charges with their ground state (12 atoms, 54 k-points, further k-points of its own for the field's response): 23 s on 16 vCPUs (Intel Xeon).", "phono3py and FourPhonon, phonon Boltzmann transport with three-phonon scattering and randomly sampled four-phonon processes, after a fit of force constants to given forces (12 atoms, 735 three-phonon q-points): 2.6 min on 16 vCPUs (Intel Xeon).", "Together these used 7.1 vCPU-hours."]}}